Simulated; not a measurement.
{"formula": "K2HgUI6", "space_group": "R3", "property": "relaxed structure and formation energy", "method": {"name": "r²SCAN+U (U = 1 eV on uranium)", "program": "dft", "known_error": "On oxides and halides of Ce and uranium in our tests, it missed measured formation enthalpies by 0.04 eV per atom on average."}, "notes": ["A learned potential took the relaxation's first steps, and DFT finished it. No distortion of lower symmetry was looked for, except any that an order of spins or orbitals brings, so the crystal may be unstable against one.", "The values with spin–orbit coupling rest on a further run, with no atom moved and the spins started along c. All the others leave it out.", "The hull is built from a list of measured and predicted phases of these elements, in the same method. Most of those were relaxed by a learned potential and then loosely by DFT, which in a few left the potential's cell as it was.", "The energies of the metals with a U, and of O₂, F₂ and Cl₂, each have a shift that is fitted to measured formation enthalpies.", "A label such as K1 counts that element's sites, in the structure's order.", "Our list of phases has no other structure of this formula, so none was compared.", "The moments on uranium are the spins alone, without the orbital moment, which opposes the spin and is usually as large or larger. The real moments on uranium, and their order, may be quite different, or they may vanish.", "Uranium has no stable isotope, so this crystal is radioactive.", "The formation energy isn't corrected for spin–orbit coupling.", "In our tests on UO₂, CeO₂ and CeF₃, the gap in r²SCAN+U was about 1 to 3 eV too narrow (against the measured gaps in Chen and Kaltsoyannis, J. Phys. Chem. C 126, 11426, 2022; Lukens et al., Chemical Science, 2023; and Itoh et al., Journal of Luminescence, 2009).", "With spin–orbit coupling a gap in r²SCAN+U is usually too narrow, so it needn't be nearer the real one than the gap without.", "r²SCAN+U can choose the wrong magnetic order, or give one to a crystal that really has none."], "caution": "Some of these results are doubtful; see the notes after them.", "structure": {"cell": {"a": 8.567, "c": 24.279}, "sites": [["K", "3a", 0, 0, 0], ["K", "3a", 0, 0, 0.4764], ["Hg", "3a", 0, 0, 0.161], ["U", "3a", 0, 0, 0.6587], ["I", "9b", 0.022, 0.7262, 0.5847], ["I", "9b", 0.0548, 0.372, 0.3985]], "relaxed_in": "r²SCAN+U (U = 1 eV on uranium)", "before_relaxation": {"source": "a calculated one from the Alexandria database", "space_group": "R3", "cell": {"a": 8.727, "c": 24.263}, "sites": [["K", "3a", 0, 0, 0], ["K", "3a", 0, 0, 0.4763], ["Hg", "3a", 0, 0, 0.166], ["U", "3a", 0, 0, 0.6618], ["I", "9b", 0.0201, 0.7308, 0.5882], ["I", "9b", 0.0556, 0.3769, 0.4003]]}}, "values": {"formation_energy_eV_per_atom": -1.201, "energy_above_hull_meV_per_atom": 83, "band_gap_eV": 0.99, "gap_is_direct": false, "least_direct_gap_eV": 1.06, "density_g_per_cm3": 4.13, "volume_Å3_per_atom": 51.43, "magnetic_order": "ferromagnetic", "kind_of_order_is_decided_in_this_method": false, "net_moment_μB_per_formula_unit": 2.0, "band_gap_with_spin_orbit_eV": 0.83, "dimensions_of_bonding": 3, "is_polar": true, "nearest_neighbours_Å": {"U–I": 3.03, "K–I": 3.53, "Hg–I": 3.89}, "neighbours": {"K1": "6 I (3 at 3.54 and 3 at 3.56 Å) and 1 Hg at 3.91 Å [KI₆ octahedron, angles 75 to 102°]", "K2": "6 I (3 at 3.53 and 3 at 3.59 Å) [KI₆ octahedron, angles 72 to 102°]", "Hg": "6 I (3 at 3.89 and 3 at 3.93 Å) and 1 K at 3.91 Å [HgI₆ octahedron]", "U": "6 I at 3.03 Å [UI₆ octahedron]", "I1": "1 U at 3.03 Å, 2 K at 3.56 and 3.59 Å and 1 Hg at 3.89 Å", "I2": "1 U at 3.03 Å, 2 K at 3.53 and 3.54 Å and 1 Hg at 3.93 Å"}, "lowest_mixture_of_other_formulas": [{"formula": "K2UI5", "space_group": "Pnma", "share_of_atoms": 0.8, "formation_energy_eV_per_atom": -1.525, "structure_is_from": "the Materials Project"}, {"formula": "HgI", "space_group": "I4/mmm", "share_of_atoms": 0.2, "formation_energy_eV_per_atom": -0.321, "structure_is_from": "the Materials Project"}], "energy_above_that_mixture_meV_per_atom": 83}, "notes_on_the_results": {"notes": ["Another state ties with parallel spins, which are shown by convention.", "Through its 6 I, Hg shares corners with 6 U. Through its 6 I, U shares corners with 6 Hg. That count leaves out K.", "The formation energy is relative to bcc K, solid Hg, uranium's fitted energy and solid I₂.", "The magnetic order is undecided, since the lowest states are too close to rank with confidence. The spins lie 8.6 Å or more apart and hardly couple, so they would be paramagnetic at all but the lowest temperatures.", "The gap depends on the order: in r²SCAN+U and on the same k-points, another state, with opposed spins and no net moment, has a gap that is 0.12 eV wider.", "Occupations of the f shells' natural orbitals, out of 1 for each spin, with U = 1 eV on uranium: U, majority 1.00 × 2, 0.19 × 2, 0.06, 0.04 × 2 and minority 0.08 × 3, 0.03 × 2, 0.02, 0.00. These 5f orbitals are found without spin–orbit coupling, which would mix them, so the real states are combinations of them.", "The electrons with a U may settle in several states, and this is the lowest that a search found in this cell.", "The band gap is indirect, from the zone-boundary point k = (0, 0, 1.5) to the zone-boundary point k = (0, 0.5, 1). Both edges of the gap belong to the majority spin. The least direct gap within one spin lies at the zone-boundary point k = (0, 0, 1.5). Here k is in the reciprocal axes of the conventional cell."]}, "run_times": {"relaxation_and_ground_state": ["The learned potential PET-OMat, first guess at the structure, which DFT may not use (10 atoms): 8 s on 4 vCPUs (AMD EPYC).", "r²SCAN+U single point, 9 runs (10 atoms): from 28 s (32 k-points, spin-polarised, light settings) to 11 min (25 k-points, spin-polarised) on 4 vCPUs, summing to 33 min.", "r²SCAN+U single point, 3 runs (20 atoms, spin-polarised, light settings): from 36 s (8 k-points) to 48 s (16 k-points) on 16 vCPUs (Intel Xeon), summing to 2.1 min.", "r²SCAN+U search for the lowest filling of the orbitals, 2 runs (10 atoms, 9 k-points, spin-polarised, light settings): 51 to 79 s each on 4 vCPUs (Intel Xeon).", "r²SCAN+U relaxation, 3 runs (spin-polarised): from 2.9 min (10 atoms, 98 k-points, 2 steps) to 4.7 min (20 atoms, 49 k-points, 2 steps) on 16 vCPUs (Intel Xeon), summing to 11 min.", "r²SCAN+U single point with band energies, 3 runs (10 atoms, 98 k-points, spin-polarised): from 60 s (bands at 13 k-points) to 99 s (bands at 64 k-points) on 16 vCPUs (Intel Xeon), summing to 3.8 min.", "r²SCAN+U single point with band energies (10 atoms, 25 k-points, bands at 14 k-points, spin-polarised): 2.3 min on 4 vCPUs (Intel Xeon).", "r²SCAN+U+SOC single point with band energies, 2 runs (10 atoms, 25 k-points): 1.9 min (bands at 14 k-points) and 18 min (with a search for the band edges over many further k-points) on 16 vCPUs.", "Together these used 12 vCPU-hours."]}}